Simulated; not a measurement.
{"formula": "NaEuAsS4", "space_group": "Ama2", "property": "relaxed structure and formation energy", "method": {"name": "r²SCAN", "program": "dft", "known_error": "On compounds other than oxides and halides in our tests, it missed measured formation enthalpies by 0.06 eV per atom and volumes by 1.6% on average. Its competing phases and elements may have used any of our builds. Put on one zero, their energies agreed within 0.13 meV per atom in nine of ten, but about one magnetic run in fifty ended in another state."}, "notes": ["A learned potential took the relaxation's first steps, and DFT finished it. No distortion of lower symmetry was looked for, except any that an order of spins or orbitals brings, so the crystal may be unstable against one.", "The hull is built from a list of measured and predicted phases of these elements, in the same method. Most of those were relaxed by a learned potential and then loosely by DFT, which in a few left the potential's cell as it was.", "A label such as S1 counts that element's sites, in the structure's order.", "Our list of phases has no other structure of this formula, so none was compared.", "r²SCAN can make the volume of a compound of divalent Eu 5% too small.", "Its gap is called direct or indirect in the zone of the magnetic cell, which is twice as large as the crystal's primitive cell and folds its bands. r²SCAN puts europium's filled 4f states too high, so the real gap may be much wider than r²SCAN's.", "r²SCAN can choose the wrong magnetic order, or give one to a crystal that really has none."], "values": {"formation_energy_eV_per_atom": -1.128, "energy_above_hull_meV_per_atom": 14, "cohesive_energy_eV_per_atom": 3.69, "band_gap_eV": 0.2, "gap_is_direct": true, "least_direct_gap_eV": 0.2, "density_g_per_cm3": 3.72, "volume_Å3_per_atom": 24.09, "magnetic_order": "antiferromagnetic", "kind_of_order_is_decided_in_this_method": true, "net_moment_μB_per_formula_unit": 0.0, "dimensions_of_bonding": 3, "is_polar": true, "nearest_neighbours_Å": {"As–S": 2.19, "Na–S": 2.71, "Eu–S": 2.91}, "neighbours": {"Na": "7 S at 2.71 to 3.49 Å [1 more S at 4.10 Å]", "Eu": "8 S at 2.91 to 3.24 Å [EuS₈ triangular dodecahedron]", "As": "4 S (2 at 2.19 and 2 at 2.20 Å) [AsS₄ tetrahedron, angles 105 to 114°]", "S1": "1 As at 2.20 Å, 1 Na at 2.71 Å and 2 Eu at 2.91 Å", "S2": "1 As at 2.20 Å, 2 Na at 2.89 and 3.16 Å and 2 Eu at 3.04 Å", "S3": "1 As at 2.19 Å, 2 Na at 2.86 and 3.49 Å and 2 Eu at 3.11 and 3.24 Å"}, "shortest_distances_of_other_pairs_Å": {"Na–As": 3.36}, "lowest_mixture_of_other_formulas": [{"formula": "NaEu2S3", "space_group": "Immm", "share_of_atoms": 0.429, "formation_energy_eV_per_atom": -2.117, "structure_is_by_analogy": true}, {"formula": "NaAsS2", "space_group": "P2_1/c", "share_of_atoms": 0.286, "formation_energy_eV_per_atom": -0.716, "structure_is_from": "the Materials Project"}, {"formula": "As2S3", "space_group": "P2_1/c", "share_of_atoms": 0.179, "formation_energy_eV_per_atom": -0.168, "structure_is_from": "the Materials Project"}, {"formula": "S", "share_of_atoms": 0.107}], "energy_above_that_mixture_meV_per_atom": 14}, "measured": ["Measured at 100 K: a = 9.998 Å, b = 9.962 Å and c = 6.764 Å (Bera and Kanatzidis, Inorganic Chemistry, 2012; COD 4328830). The relaxed volume is 0.1% larger. In the measured cell, the relaxed fractional coordinates put every atom within 0.05 Å of its measured place.", "Measured: volume 24.06 Å³/atom (100 K, diffraction)."], "structure": {"cell": {"a": 9.979, "b": 9.964, "c": 6.784}, "sites": [["Na", "4b", 0.25, 0.1871, 0], ["Eu", "4a", 0, 0, 0.449], ["As", "4b", 0.25, 0.2836, 0.4741], ["S", "4b", 0.25, 0.0892, 0.6277], ["S", "4b", 0.25, 0.4353, 0.7102], ["S", "8c", 0.0688, 0.2847, 0.2927]], "relaxed_in": "r²SCAN", "before_relaxation": {"source": "a measured one from the Crystallography Open Database", "space_group": "Ama2", "cell": {"a": 9.998, "b": 9.962, "c": 6.764}, "sites": [["Na", "4b", 0.25, 0.1839, 0], ["Eu", "4a", 0, 0, 0.4445], ["As", "4b", 0.25, 0.283, 0.4727], ["S", "4b", 0.25, 0.0919, 0.6261], ["S", "4b", 0.25, 0.4347, 0.7017], ["S", "8c", 0.0715, 0.2871, 0.2924]]}}, "notes_on_the_results": {"notes": ["Through its 7 S, Na shares faces with 2 Eu, edges with 4 Eu and 2 As, and corners with 6 Na and 3 As. Through its 8 S, Eu shares faces with 2 Na, edges with 4 Na, 2 Eu and 2 As, and corners with 4 Eu and 4 As. Through its 4 S, As shares edges with 2 Na and 2 Eu, and corners with 3 Na and 4 Eu.", "The formation energy is relative to bcc Na, distorted bcc Eu (antiferromagnetic in r²SCAN), black As (not its usual form) and orthorhombic S₈.", "The relaxed crystal is itself among the listed phases, one from the Materials Project, and the Materials Project or the COD lists a sample in its space group."]}, "run_times": {"relaxation_and_ground_state": ["r²SCAN single point (14 atoms, 32 k-points, spin-polarised): 25 s on 4 vCPUs (AMD EPYC).", "r²SCAN single point, 12 runs (spin-polarised): from 15 s (14 atoms, 128 k-points, light settings) to 61 s (28 atoms, 128 k-points) on 16 vCPUs (AMD EPYC), summing to 6.1 min.", "r²SCAN relaxation (14 atoms, 144 k-points, spin-polarised, 5 steps): 37 s on 16 vCPUs (AMD EPYC).", "r²SCAN single point with band energies, 2 runs (28 atoms, 128 k-points, spin-polarised): 54 s (bands at 8 k-points) and 1.8 min (bands at 55 k-points) on 16 vCPUs (AMD EPYC).", "Together these used 2.6 vCPU-hours."]}}